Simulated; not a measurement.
{"formula": "Bi6SnSe10", "space_group": "R-3m", "property": "dielectric response", "method": {"name": "r²SCAN perturbation theory for the field, and r²SCAN+rVV10 finite displacements for the vibrations, at 0 K", "program": "dft", "known_error": "In our tests of r²SCAN on salts of Pb or Bi, without spin–orbit coupling, the static permittivity was typically 17% from the measured one and up to 68% (12 crystals), and the electronic permittivity was typically 26% too low where it was over 10 (6 crystals)."}, "notes": ["The indices and the reflectance, at normal incidence, hold well below the gap and above the vibrations, and the polarisability is by Clausius and Mossotti's relation. A single permittivity is a mean over directions, and the single index and the reflectance follow from the mean electronic permittivity. The principal indices are listed lowest first, and the birefringence is their spread.", "Tensors have x along a and y in the plane of a and b, and a Born tensor is that of the atom at its site's listed position, with a row for each direction of the field. An element's sites are numbered in the structure's order.", "The listed frequencies are harmonic, at Γ and transverse, with each degenerate set given once. Stability away from Γ wasn't calculated.", "The remaining notes are on the crystal's structure and ground state.", "Without spin–orbit coupling, the gap in r²SCAN+rVV10 of a compound of Pb, Bi or Po can be far wider than the real one, as it is in PbTe and Bi₂Te₃.", "With spin–orbit coupling a gap in r²SCAN+rVV10 is usually too narrow, so it needn't be nearer the real one than the gap without."], "caution": "Some of these results are doubtful; see the notes after them.", "structure": {"cell": {"a": 4.154, "c": 98.286}, "sites": [["Bi", "6c", 0, 0, 0.2359], ["Bi", "6c", 0, 0, 0.2956], ["Bi", "6c", 0, 0, 0.4701], ["Sn", "3a", 0, 0, 0], ["Se", "6c", 0, 0, 0.0534], ["Se", "6c", 0, 0, 0.1171], ["Se", "6c", 0, 0, 0.1808], ["Se", "6c", 0, 0, 0.3512], ["Se", "6c", 0, 0, 0.415]], "relaxed_in": "r²SCAN+rVV10", "starting_structure": "a guess, made by putting other elements into another crystal's structure, and relaxing or resizing it with learned potentials"}, "values": {"static_permittivity": 74.2, "electronic_permittivity": 17.1, "ionic_permittivity": 57.1, "refractive_index": 4.13, "principal_refractive_indices": [3.523, 4.402, 4.402], "birefringence": 0.879, "reflectance_below_the_gap": 0.372, "electronic_polarisability_Å3_per_formula_unit": 98.5, "static_permittivity_tensor": [[103, 0, 0], [0, 103, 0], [0, 0, 16.5]], "electronic_permittivity_tensor": [[19.4, 0, 0], [0, 19.4, 0], [0, 0, 12.4]], "born_charges_e": [{"site": "Bi1", "mean": 5.24, "tensor": [[6.51, 0, 0], [0, 6.51, 0], [0, 0, 2.7]]}, {"site": "Bi2", "mean": 5.51, "tensor": [[6.98, 0, 0], [0, 6.98, 0], [0, 0, 2.58]]}, {"site": "Bi3", "mean": 5.26, "tensor": [[6.53, 0, 0], [0, 6.53, 0], [0, 0, 2.72]]}, {"site": "Sn", "mean": 4.43, "tensor": [[5.27, 0, 0], [0, 5.27, 0], [0, 0, 2.76]]}, {"site": "Se1", "mean": -3.36, "tensor": [[-4.56, 0, 0], [0, -4.56, 0], [0, 0, -0.98]]}, {"site": "Se2", "mean": -4.42, "tensor": [[-4.87, 0, 0], [0, -4.87, 0], [0, 0, -3.52]]}, {"site": "Se3", "mean": -3.06, "tensor": [[-4.1, 0, 0], [0, -4.1, 0], [0, 0, -0.96]]}, {"site": "Se4", "mean": -4.37, "tensor": [[-5.06, 0, 0], [0, -5.06, 0], [0, 0, -3.0]]}, {"site": "Se5", "mean": -3.02, "tensor": [[-4.07, 0, 0], [0, -4.07, 0], [0, 0, -0.92]]}], "infrared_active_frequencies_cm-1": [13, 20, 39, 56, 66, 68, 80, 102, 132, 135, 138, 147, 162, 175, 177, 181], "permittivity_that_each_adds": [0.41, 0.0, 0.01, 0.1, 42.8, 0.0, 11.7, 0.07, 0.03, 0.64, 0.02, 1.15, 0.09, 0.05, 0.01, 0.0], "other_optical_frequencies_cm-1": [14, 21, 29, 40, 50, 72, 84, 110, 134, 137, 139, 152, 159, 179, 180, 182], "highest_polar_longitudinal_frequency_cm-1": 181}, "ground_state": {"method": "r²SCAN+rVV10", "program": "dft", "energy_above_hull_meV_per_atom": 4, "magnetic_order": "none"}, "notes_on_the_results": {"notes": ["The least direct gap is only 0.56 eV in r²SCAN+rVV10, whose gaps are usually too narrow, and spin–orbit coupling is left out, so the electronic permittivity and the figures that follow from it may be far off.", "Of the 57.1 that the ions add to the mean permittivity, 42.8 comes from the vibration at 66 cm⁻¹ (kinetic energy 66% Se, 17% Bi and 17% Sn) and 11.7 from that at 80 cm⁻¹ (71% Se and 28% Bi). The lowest vibration that adds 0.1 or more is at 13 cm⁻¹ (60% Bi, 29% Se and 10% Sn), and adds 0.41. The polar vibrations' mean frequency, weighted by what each adds and taken over inverse squares, is 64 cm⁻¹.", "The lowest optical vibration's kinetic energy is 60% Bi, 29% Se and 10% Sn, and the highest one's 68% Se and 32% Bi.", "The lowest frequency is too near zero to tell whether the crystal would distort, since for such a vibration a real one under 20 cm⁻¹ can't be told from an imaginary one.", "Spin–orbit coupling closes the gap in r²SCAN+rVV10, so these values, which leave it out, may be far off.", "The structure's symmetry forbids piezoelectricity."]}, "run_times": {"this_property": ["r²SCAN+rVV10 finite-difference Γ-point phonons with their ground state (17 atoms, 100 k-points): 6.4 min on 16 vCPUs (Intel Xeon).", "r²SCAN DFPT permittivity and Born charges with their ground state (17 atoms, 100 k-points, further k-points of its own for the field's response): 3.9 min on 16 vCPUs (Intel Xeon).", "Together these used 2.8 vCPU-hours."]}}